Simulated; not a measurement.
{"formula": "Fe5Rh4Ir", "space_group": "P4/mmm", "property": "Bader charges", "method": {"name": "r²SCAN, with Bader's analysis of the density", "program": "our DFT code", "known_error": "In our tests on over 100 crystals, our DFT code's and VASP's mean charges of an element differed by 0.01 e in the median, and by about 0.3 e at most, in perchlorates, where our DFT code's match a calculation with all the electrons."}, "notes": ["Sites are numbered by element in the order of the structure's list, and are given only where an element's atoms differ by 0.05 e or more.", "A Bader charge is not an oxidation state: in a salt it's usually smaller, and in an alloy it also counts how the atoms share the space.", "Our own script averages the atoms' charges, and gives any maximum of the density on a bond between two like atoms of a non-metal or metalloid to those atoms.", "Electrons between the atoms, as in an electride, count as an atom's unless the density has a maximum there.", "The values leave out spin–orbit coupling.", "The remaining notes are on the crystal's structure and ground state.", "r²SCAN puts the magnetic metals Cr, Fe and Co too low in energy beside many of their compounds, so one that has been made can seem unstable, most of all where that element is among its competing phases.", "The magnetic orders were compared without spin–orbit coupling, which is strong on Rh and Ir, and can change which is lowest.", "r²SCAN can give a metal moments that are too large, or that the real one lacks, and can choose the wrong order."], "values": {"mean_charges_e": {"Fe": 0.71, "Rh": -0.66, "Ir": -0.9}, "charges_of_unlike_sites_e": {"Fe1": 0.67, "Fe2": 0.68, "Fe3": 0.75}, "mean_basin_volumes_Å3": {"Fe": 10.1, "Rh": 16.4, "Ir": 18.1}}, "structure": {"cell": {"a": 2.994, "c": 14.99}, "sites": [["Fe", "1a", 0, 0, 0], ["Fe", "2g", 0, 0, 0.1995], ["Fe", "2g", 0, 0, 0.3992], ["Rh", "2h", 0.5, 0.5, 0.0998], ["Rh", "2h", 0.5, 0.5, 0.2988], ["Ir", "1d", 0.5, 0.5, 0.5]], "relaxed_in": "r²SCAN", "starting_structure": "a calculated one from the Alexandria database"}, "ground_state": {"method": "r²SCAN", "program": "our DFT code", "energy_above_hull_meV_per_atom": 12, "magnetic_order": "ferromagnetic"}, "run_times": {"this_property": ["Our DFT code, r²SCAN single point with Bader charges (10 atoms, 648 k-points, spin-polarised): 2.9 min on 4 vCPUs (Intel Xeon)."]}}